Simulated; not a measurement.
{"formula": "Ag2PbPuBr8", "space_group": "P-1", "property": "magnetic ground state among collinear orders", "method": {"name": "r²SCAN+rVV10", "program": "dft", "known_error": "On compounds of Ce, Yb and the actinides in our tests, it told rightly whether a magnet has a net moment or is an antiferromagnet in 29 of 41, and gave moments to 30 of 43 that have no magnetic order."}, "notes": ["The moments are spins alone, and a site's is that within a sphere whose radius is about 0.4 of its atom's shortest bond.", "A label such as Br1 counts that element's sites, in the structure's order.", "The values with spin–orbit coupling rest on a further run, with no atom moved and the spins started along c. All the others leave it out. A small change in an actinide's spin doesn't show that the coupling matters little.", "A partly filled 5f shell has several states in r²SCAN, and a calculation can end in one that is up to 0.1 eV per atom above the lowest, with another gap and another ranking of the magnetic orders.", "The moments on plutonium are the spins alone, without the orbital moment, which opposes the spin and is usually as large or larger. The real moments on plutonium, and their order, may be quite different, or they may vanish. With five 5f electrons plutonium's real moment is about 1 μB at most, and with six it is zero, so a larger spin here doesn't mean a larger real moment.", "r²SCAN puts the filled 5f levels of plutonium too high and the empty ones too low, so the real gap may be much wider than r²SCAN's, as it was by 1.5 to 2 eV in our tests of three dioxides.", "The ground state's two gaps alone don't show whether spin–orbit coupling has inverted the bands."], "caution": "Some of these results are doubtful; see the notes after them.", "values": {"magnetic_order": "ferromagnetic", "kind_of_order_is_decided_in_this_method": false, "net_moment_μB_per_formula_unit": 4.0, "magnetisation_T": 0.12, "site_moments_μB": {"Pu": 4.09, "Br1": -0.03, "Br2": -0.04, "Br3": -0.05}, "with_spin_orbit": {"sizes_of_spin_moments_μB": {"Pu": 3.87}, "net_spin_moment_μB_per_formula_unit": 3.87}, "without_it_on_the_same_k_points": {"sizes_of_spin_moments_μB": {"Pu": 4.09}, "net_spin_moment_μB_per_formula_unit": 4.0}, "list_of_orders": [{"order": "parallel spins", "energy_meV_per_magnetic_atom": 0}, {"order": "spins opposed in none of the Pu–Pu pairs at 6.74 Å, none at 6.80 Å and all at 8.83 Å", "energy_meV_per_magnetic_atom": 0.1}, {"order": "spins opposed in none of the Pu–Pu pairs at 6.74 Å, all at 6.80 Å and all at 8.83 Å", "energy_meV_per_magnetic_atom": 0.4}, {"order": "spins opposed in none of the Pu–Pu pairs at 6.74 Å, all at 6.80 Å and none at 8.83 Å", "energy_meV_per_magnetic_atom": 0.4}, {"order": "spins opposed in all of the Pu–Pu pairs at 6.74 Å, none at 6.80 Å and all at 8.83 Å", "energy_meV_per_magnetic_atom": 0.9}]}, "structure": {"cell": {"a": 6.735, "b": 6.802, "c": 8.826, "alpha": 70.78, "beta": 90.61, "gamma": 79.14}, "sites": [["Ag", "2i", 0.5185, 0.2833, 0.1973], ["Pb", "1a", 0, 0, 0], ["Pu", "1b", 0, 0, 0.5], ["Br", "2i", 0.0884, 0.2728, 0.2013], ["Br", "2i", 0.13, 0.2323, 0.6723], ["Br", "2i", 0.3782, 0.7595, 0.509], ["Br", "2i", 0.4184, 0.7363, 0.087]], "relaxed_in": "r²SCAN+rVV10", "starting_structure": "a calculated one from the Alexandria database"}, "ground_state": {"method": "r²SCAN+rVV10", "program": "dft", "energy_above_hull_meV_per_atom": 33}, "notes_on_the_results": {"notes": ["By their coarse meshes of k-points, the list's energies can be several meV off.", "The crystal's relaxation moved far from the starting structure.", "The magnetic order is undecided, since the lowest states are too close to rank with confidence. One of them has opposed spins and no net moment, and the values are for another.", "This is the lowest state found from 12 collinear starts. The list's distances and energies, per Pu, are from rougher runs with fewer k-points, on the structure relaxed from parallel spins. With the full k-points, and relaxed only where that promised a gain, the best other state lies within 0.1 meV per Pu of it. The list leaves out further states, from +1.1 up."]}}